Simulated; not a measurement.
{"series": "The midpoint of the slip by 1/6[1 1 -2] on (1 1 1) in fcc Ni(1−x)Al(x)", "what_changes": "the composition", "about": "These values are gathered from the members' own records, and the series may have further members that aren't given here. A pair of members is compared in the methods that have both. The methods disagree on it if two put it in opposite orders, each by more than any stated margin, and it's otherwise too close to tell if one is within that margin. Signs are counted likewise. A percentage is null where the mean size is within the margin. Agreement between methods doesn't show that they're right.", "quantities": [{"quantity": "the fault's energy, in mJ/m²", "methods_and_checks": ["The energy of slip hasn't been checked against measurements."], "members": [{"member": "x = 0"}, {"member": "x = 0.083"}]}]}